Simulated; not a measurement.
{"formula": "Cs2RhNp2Se6", "space_group": "P-1", "property": "magnetic ground state among collinear orders", "method": {"name": "r²SCAN+rVV10", "program": "dft", "known_error": "On compounds of Ce, Yb and the actinides in our tests, it told rightly whether a magnet has a net moment or is an antiferromagnet in 29 of 41, and gave moments to 30 of 43 that have no magnetic order."}, "notes": ["The moments are spins alone, and a site's is that within a sphere whose radius is about 0.4 of its atom's shortest bond.", "A label such as Se2 counts that element's sites, in the structure's order.", "The values with spin–orbit coupling rest on a further run, with no atom moved and the spins started along c. All the others leave it out. A small change in an actinide's spin doesn't show that the coupling matters little.", "The polarisation is averaged over about 0.1 eV.", "A partly filled 5f shell has several states in r²SCAN, and a calculation can end in one that is up to 0.1 eV per atom above the lowest, with another gap and another ranking of the magnetic orders. An order of the 5f electrons can distort a crystal far more here than it really does: in our tests it strained a cubic one by 3.5%.", "The moments on neptunium are the spins alone, without the orbital moment, which opposes the spin and is usually as large or larger. The real moments on neptunium, and their order, may be quite different, or they may vanish.", "r²SCAN+rVV10 can give a metal moments that are too large, or that the real one lacks, and can choose the wrong order."], "caution": "Some of these results are doubtful; see the notes after them.", "values": {"magnetic_order": "ferromagnetic", "kind_of_order_is_decided_in_this_method": false, "net_moment_μB_per_formula_unit": 7.0, "magnetisation_T": 0.23, "site_moments_μB": {"Rh": 0.05, "Np": 3.39, "Se2": -0.07, "Se3": -0.05, "Se1": -0.07}, "spin_polarisation_at_fermi_level_percent": 100, "whole_band_gap_of_the_insulating_spin_eV": 1.77, "with_spin_orbit": {"sizes_of_spin_moments_μB": {"Np": 3.23}, "net_spin_moment_μB_per_formula_unit": 6.75}, "without_it_on_the_same_k_points": {"sizes_of_spin_moments_μB": {"Np": 3.39}, "net_spin_moment_μB_per_formula_unit": 7.0}, "list_of_orders_from_another_structure_or_filling": [{"order": "spins opposed in half of the Np–Np pairs at 3.99 Å, none at 4.06 Å and half at 8.72 Å", "energy_meV_per_magnetic_atom": -34}, {"order": "spins opposed in half of the Np–Np pairs at 3.99 Å, none at 4.06 Å and all at 8.72 Å", "energy_meV_per_magnetic_atom": -22}, {"order": "spins opposed in half of the Np–Np pairs at 3.99 Å, none at 4.06 Å and none at 8.72 Å", "energy_meV_per_magnetic_atom": -22}, {"order": "parallel spins", "energy_meV_per_magnetic_atom": 0}, {"order": "spins opposed in all of the Np–Np pairs at 3.99 Å, none at 4.06 Å and all at 8.72 Å", "energy_meV_per_magnetic_atom": 9.2}]}, "structure": {"cell": {"a": 6.669, "b": 7.019, "c": 8.861, "alpha": 100.7, "beta": 95.88, "gamma": 117.83}, "sites": [["Cs", "2i", 0.1652, 0.8162, 0.502], ["Rh", "1a", 0, 0, 0], ["Np", "2i", 0.3384, 0.6812, 0.9994], ["Se", "2i", 0.072, 0.3723, 0.1776], ["Se", "2i", 0.2369, 0.2402, 0.8261], ["Se", "2i", 0.3661, 0.0736, 0.1886]], "relaxed_in": "r²SCAN+rVV10", "starting_structure": "a calculated one from the Alexandria database"}, "ground_state": {"method": "r²SCAN+rVV10", "program": "dft", "energy_above_hull_meV_per_atom": 94}, "notes_on_the_results": {"notes": ["By their coarse meshes of k-points, the list's energies can be several meV off.", "The crystal's relaxation began in space group C2/m with 11 atoms in the primitive cell, and didn't keep that symmetry.", "The magnetic order is undecided, since the lowest states are too close to rank with confidence. One of them has opposed spins and no net moment, and the values are for another.", "This is the lowest state found from 12 collinear starts. The list's distances and energies, per Np, are from rougher runs with fewer k-points, on the structure to which parallel spins first relaxed. With the two compared states relaxed and with the full k-points, the best other state lies 2.9 meV per Np higher. The list leaves out further states, from +0.3 up.", "Parallel spins gain 54 meV per Np by a distortion that changes the crystal's symmetry, to which an opposed order led, and the comparison allows for that. Much of that gain may come from another filling of the f orbitals, and not from the atoms' moves.", "The list is from before parallel spins gained 54 meV per Np, so its differences hold much of that gain, and aren't couplings of the spins.", "It is a half-metal, with its gap in the minority spin. r²SCAN puts the filled 5f levels of neptunium too high and the empty ones too low, which can close a gap, and then makes its magnetic order and spin polarisation unreliable."]}}